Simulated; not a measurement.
{"formula": "ThGeO4", "space_group": "I4_1/amd", "property": "Seebeck coefficient against doping and temperature", "of": {"carriers": "holes"}, "method": {"name": "Boltzmann equation at a constant relaxation time, on HSE06's bands with spin–orbit coupling, as our own script fitted them to its levels and r²SCAN's", "program": "The DFT code and BoltzTraP2 26.3.1", "known_error": "In our only tests with gaps over 1 eV in r²SCAN, on three oxides and TiCoSb, whose gaps reach 2.2 eV, it fell short of all 14 measured coefficients, typically by a third."}, "notes": ["BoltzTraP2 interpolated the bands from 371 k-points that symmetry leaves distinct, and misses further points near the edges by about 1 meV.", "Each mass is that of one parabolic band with as many holes and the same conductivity or Seebeck coefficient.", "While one sign of carrier conducts, the coefficient depends on how the relaxation time changes with energy, and not on its length. The second set of values has scattering in proportion to the density of states, which in doped crystals missed measurements by more, nearly always falling short, and sometimes had the wrong sign.", "Doping only moves the Fermi level in the static crystal's bands, which is crude at 10²¹ per cm³. Phonon drag and polarons are left out, and whether the crystal can be so doped or so heated isn't calculated.", "The remaining notes are on the crystal's structure and ground state.", "The gap in r²SCAN is typically 20 to 30% too narrow, by our tests."], "caution": "Some of these results are doubtful; see the notes after them.", "structure": {"origin_choice": 2, "cell": {"a": 7.258, "c": 6.556}, "sites": [["Th", "4a", 0, 0.75, 0.125], ["Ge", "4b", 0, 0.25, 0.375], ["O", "16h", 0, 0.0682, 0.1981]], "relaxed_in": "r²SCAN", "starting_structure": "a measured one from the Crystallography Open Database"}, "values": {"net_doping_per_cm3": [1e+18, 1e+19, 1e+20, 1e+21], "seebeck_coefficient_microvolt_per_K": {"300 K": [713, 515, 320, 143], "600 K": [786, 588, 390, 194], "900 K": [814, 615, 417, 217]}, "seebeck_coefficient_with_scattering_by_density_of_states_microvolt_per_K": {"300 K": [637, 440, 250, 110], "600 K": [762, 564, 368, 188], "900 K": [805, 606, 408, 214]}, "seebeck_coefficient_by_axis_microvolt_per_K": {"a": {"300 K": [715, 517, 322, 144], "600 K": [788, 589, 391, 195], "900 K": [814, 615, 417, 217]}, "c": {"300 K": [658, 460, 265, 84], "600 K": [738, 540, 342, 154], "900 K": [812, 614, 417, 233]}}, "conductivity_over_relaxation_time_1e18_per_ohm_m_s": {"300 K": [0.025, 0.25, 2.5, 23], "600 K": [0.022, 0.22, 2.1, 21], "900 K": [0.019, 0.19, 1.9, 18]}, "conductivity_over_relaxation_time_by_axis_1e18_per_ohm_m_s": {"a": {"300 K": [0.036, 0.36, 3.6, 34], "600 K": [0.032, 0.32, 3.2, 30], "900 K": [0.028, 0.28, 2.8, 27]}, "c": {"300 K": [0.0023, 0.023, 0.22, 1.5], "600 K": [0.0013, 0.013, 0.12, 1.0], "900 K": [0.00099, 0.0099, 0.098, 0.88]}}, "fermi_level_below_the_valence_band_top_eV": {"300 K": [-0.14, -0.08, -0.02, 0.06], "600 K": [-0.35, -0.23, -0.11, 0.02], "900 K": [-0.57, -0.39, -0.21, -0.02]}, "conductivity_mass_in_electron_masses": {"300 K": [1.1, 1.1, 1.1, 1.2], "600 K": [1.3, 1.3, 1.3, 1.4], "900 K": [1.5, 1.5, 1.5, 1.5]}, "seebeck_mass_in_electron_masses": {"300 K": [5.5, 5.5, 5.5, 5.7], "600 K": [4.8, 4.8, 4.8, 4.6], "900 K": [4.0, 4.0, 4.0, 3.7]}, "highest_power_factor_over_relaxation_time_1e10_W_per_m_K2_s": {"300 K": 47, "600 K": 77, "900 K": 86}, "doping_at_that_power_factor_per_cm3": {"300 K": 9e+20, "600 K": 1e+21, "900 K": 1e+21}, "seebeck_coefficient_at_that_power_factor_microvolt_per_K": {"300 K": 148, "600 K": 194, "900 K": 217}, "gap_of_these_bands_eV": 5.73}, "ground_state": {"method": "r²SCAN", "program": "dft", "energy_above_hull_meV_per_atom": 0, "magnetic_order": "none"}, "notes_on_the_results": {"notes": ["The bands are r²SCAN's, corrected by a fit to HSE06's own levels at 38 k-points. Near the edges the fit misses a point that is left out of it by about 6 meV, on average.", "The bands have a gap of 5.73 eV, against a gap of 4.64 eV in r²SCAN with spin–orbit coupling. HSE06 places f bands only roughly, so these results would be unreliable if the narrow f bands of Th lay near a band edge, which this calculation doesn't tell.", "Within 0.3 eV of their top, the valence bands have maxima at the zone-boundary point k = (1, 0, 0) (one valley, shared by 2 bands) and at Γ (one valley, 0.29 eV lower). Here k is in the reciprocal axes of the conventional cell. Valleys with a barrier of under 15 meV between them count as one.", "The values without an axis are for grains of all orientations side by side. It can conduct under 5% as well along c as it does at best, so the coefficient there is of little use.", "The highest power factor is sought among the dopings of 10¹⁷ to 10²¹ per cm³ that give the coefficient the carriers' own sign, and leave the Fermi level within 0.5 eV of the gap. At 600 and 900 K it is still rising at one of those limits."]}, "run_times": {"this_property": ["r²SCAN+SOC single point with band energies, 6 runs (12 atoms, 4×4×4 k-mesh): from 6 s (bands at 21 k-points) to 25 s (bands at 122 k-points) on 16 vCPUs (AMD EPYC), summing to 90 s.", "r²SCAN+SOC single point with band energies (12 atoms, 4×4×4 k-mesh, bands at 6 k-points): 27 s on 4 vCPUs (Intel Xeon Platinum 8259CL).", "Gaussian-process model of a hybrid's correction to the bands, 3 runs: 2 to 3 s each on 4 vCPUs (Intel Xeon), summing to 7 s.", "HSE06+SOC single point with band energies, 2 runs (12 atoms, 3×3×3 k-mesh, light settings): 64 s (bands at 18 k-points) and 68 s (bands at 14 k-points) on 16 vCPUs (AMD EPYC).", "BoltzTraP2, band interpolation and Boltzmann transport (12 atoms, 10 bands, 371 irreducible k-points): 12 s on 4 vCPUs (Intel Xeon).", "BoltzTraP2, band interpolation and search for valleys (12 atoms, 10 bands, 371 irreducible k-points): 9 s on 4 vCPUs (Intel Xeon).", "Together these used 63 vCPU-minutes."]}}